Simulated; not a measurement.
{"formula": "K2BiIO6", "space_group": "Fm-3m", "property": "spin–orbit splittings at the band edges", "method": {"name": "r²SCAN with spin–orbit coupling", "program": "dft", "known_error": "In our tests on 11 semiconductors with no atom heavier than tellurium, r²SCAN's split-off energies were typically 5% under the measured ones (in Carrier and Wei, arXiv:cond-mat/0403409), while its gaps are usually too narrow, and its spin splittings have had only one test against measurement (Sakano et al., arXiv:1205.3005)."}, "notes": ["The bands, and so the gap, were made self-consistent with spin–orbit coupling, with no atom moved.", "The crystal has an inversion, which with time reversal keeps every level twofold, so no band's spins are split.", "The remaining notes are on the crystal's structure and ground state.", "The gap in r²SCAN is typically 20 to 30% too narrow, by our tests.", "With spin–orbit coupling a gap in r²SCAN is usually too narrow, so it needn't be nearer the real one than the gap without."], "values": {"r²SCAN_gap_without_the_coupling_eV": 1.7, "r²SCAN_gap_with_the_coupling_eV": 1.51, "valence_top_at": "X", "conduction_bottom_at": "L", "valence_spin_splitting_meV": 0, "valence_spin_splitting_coefficient_α_eV_Å": 0, "conduction_spin_splitting_meV": 0, "conduction_spin_splitting_coefficient_α_eV_Å": 0}, "structure": {"cell": {"a": 8.377}, "sites": [["K", "8c", 0.25, 0.25, 0.25], ["Bi", "4a", 0, 0, 0], ["I", "4b", 0.5, 0.5, 0.5], ["O", "24e", 0.2744, 0, 0]], "relaxed_in": "r²SCAN", "starting_structure": "a calculated one from the Alexandria database"}, "ground_state": {"method": "r²SCAN", "program": "dft", "energy_above_hull_meV_per_atom": 0, "magnetic_order": "none"}, "notes_on_the_results": {"notes": ["Without the coupling, neither edge is a threefold level that lies clear of the other bands, so no split-off energy is given."]}, "run_times": {"this_property": ["r²SCAN+SOC single point with band energies (10 atoms, 4×4×4 k-mesh, with a search for the band edges over many further k-points): 8 s on 16 vCPUs (Intel Xeon)."]}}